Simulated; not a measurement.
{"formula": "CsSc3(SeO3)2F6", "space_group": "P-3m1", "property": "refractive index and optical absorption", "method": {"name": "r²SCAN by independent particles, moved to HSE06's gap, without excitons, local fields, phonons or spin–orbit coupling", "program": "dft", "known_error": "In our tests on 54 crystals with direct gaps over 1.2 eV, it missed the refractive index measured below the gap by 3% on average, while Abbe numbers were about a quarter too high, and absorption near the edge was often only half the measured."}, "notes": ["Local fields, which are strong in a molecule or a molecular ion, would lower the index most along its bonds, and can halve the birefringence.", "The onsets share the error of HSE06's gap. In our tests on 19 crystals other than halides to which it gave over 6 eV, HSE06 missed the measured gap, mostly an edge of absorption, by 0.65 eV on average, and was usually too narrow.", "Coordinates of k are in the reciprocal axes of the conventional cell.", "The remaining notes are on the crystal's structure and ground state.", "The gap in r²SCAN is typically 20 to 30% too narrow, by our tests."], "values": {"refractive_index_at_long_wavelengths": 1.64, "electronic_permittivity": 2.68, "refractive_index_at_589_nm": 1.66, "refractive_index_at_589_nm_by_polarisation": {"across c": 1.7, "along c": 1.57}, "birefringence_at_long_wavelengths": 0.114, "birefringence_at_589_nm": 0.124, "abbe_number": 47, "onset_of_direct_absorption_at_1_per_μm_eV": 6.12, "onset_above_band_gap_eV": 0.07, "onset_of_direct_absorption_at_10_per_μm_eV": 6.31, "direct_absorption_at_589_nm_per_μm": 0, "efficiency_of_an_ideal_solar_cell_0.5_μm_thick_by_direct_absorption_percent": 0.0}, "structure": {"cell": {"a": 5.673, "c": 10.741}, "sites": [["Cs", "1a", 0, 0, 0], ["Sc", "1b", 0, 0, 0.5], ["Sc", "2d", "1/3", "2/3", 0.2722], ["Se", "2d", "1/3", "2/3", 0.7547], ["O", "6i", 0.4875, 0.5125, 0.8271], ["F", "6i", 0.1669, 0.8331, 0.3907]], "relaxed_in": "r²SCAN", "starting_structure": "a calculated one from the Open Quantum Materials Database"}, "ground_state": {"method": "r²SCAN", "program": "dft", "energy_above_hull_meV_per_atom": 0, "magnetic_order": "none"}, "notes_on_the_results": {"notes": ["Every transition is moved up by 1.20 eV, which makes the least direct gap 6.12 eV, as in HSE06. The band gap in HSE06 is 6.05 eV, and without phonons nothing is absorbed between the two.", "The transition across r²SCAN's least direct gap, at a point near k = (0, 0.46, 0.04), is weak: its Kane energy 2|p|²/m is 0.46 eV, as a mean over polarisations (0.66 across c and 0.04 along c). That is summed over the 2 transitions within about 0.03 eV of the lowest. The first transition at that point whose mean Kane energy is 1 eV or more lies 1.83 eV higher.", "Some polarisation reaches 1 per μm at 6.12 eV, and at 6.35 eV all of them do, a spread of 0.24 eV. By axis, it is first reached at 6.12 eV across c and 6.35 eV along c.", "Up to 13 eV, the mean ε₂, smoothed by 0.1 eV, has 6 peaks, of which the lowest in energy and the most prominent are 1.5 at 6.9 eV, 2.7 at 7.9 eV, 4.0 at 9.2 eV and 3.5 at 12.8 eV."]}, "run_times": {"this_property": ["HSE06 single point with band energies (18 atoms, 36 k-points, bands at 7 k-points): 51 s on 16 vCPUs (Intel Xeon).", "r²SCAN single point with independent-particle optics (18 atoms, 75 k-points, 152 bands, k·p interpolation between the k-points): 38 s on 4 vCPUs (AMD EPYC).", "r²SCAN single point with independent-particle optics (18 atoms, 75 k-points, 1 k-point for the optics, 53 empty bands): 12 s on 4 vCPUs (AMD EPYC).", "Together these used 17 vCPU-minutes."]}}